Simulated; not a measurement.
{"formula": "Dy3CuSiSe7", "space_group": "P6_3", "property": "relaxed structure and formation energy", "method": {"name": "r²SCAN", "program": "our DFT code", "known_error": "On compounds of trivalent lanthanides with 4f in the core in our tests, it missed measured volumes by 1.5% and five formation enthalpies by 0.1 eV per atom on average. Its competing phases and elements may have used any of our builds. Put on one zero, their energies agreed within 0.13 meV per atom in nine of ten, but about one magnetic run in fifty ended in another state."}, "notes": ["A learned potential took the relaxation's first steps, and DFT finished it. No distortion of lower symmetry was looked for, except any that an order of spins or orbitals brings, so the crystal may be unstable against one.", "The hull is built from a list of measured and predicted phases of these elements, in the same method. Most of those were relaxed by a learned potential and then loosely by DFT, which in a few left the potential's cell as it was.", "A label such as Se1 counts that element's sites, in the structure's order.", "Our list of phases has no other structure of this formula, so none was compared.", "Dy is calculated as trivalent, with its 4f electrons held in the core, so their moment and levels are left out. Its PAW file is pslibrary's, regenerated with an added f projector that was set by agreement with VASP.", "Holding 4f in the core leaves false steps in formation energy from one lanthanide to the next. The energy above the hull mostly cancels these steps. A frozen 4f shell overstates the lanthanides' contraction. In our r²SCAN tests against measured cells, insulators' volumes were typically 2% too large with Pr or Nd and 1 to 2% too small with Dy to Tm, against 0.5% too large with Y, La or Lu.", "r²SCAN puts Cu's and Ag's filled d levels too high, so such a compound's gap is typically 0.6 to 1.1 eV too narrow, and can close."], "structure": {"cell": {"a": 10.275, "c": 6.025}, "sites": [["Dy", "6c", 0.135, 0.3566, 0], ["Cu", "2a", 0, 0, 0.4453], ["Si", "2b", "1/3", "2/3", 0.5902], ["Se", "2b", "1/3", "2/3", 0.216], ["Se", "6c", 0.101, 0.2606, 0.4628], ["Se", "6c", 0.1006, 0.5778, 0.7431]], "relaxed_in": "r²SCAN", "before_relaxation": {"source": "a calculated one from the Materials Project", "space_group": "P6_3", "cell": {"a": 10.343, "c": 6.017}, "sites": [["Dy", "6c", 0.1318, 0.3556, 0], ["Cu", "2a", 0, 0, 0.4492], ["Si", "2b", "1/3", "2/3", 0.5887], ["Se", "2b", "1/3", "2/3", 0.2109], ["Se", "6c", 0.0987, 0.2615, 0.4703], ["Se", "6c", 0.1004, 0.5796, 0.7442]]}}, "values": {"formation_energy_eV_per_atom": -1.539, "energy_above_hull_meV_per_atom": 0, "band_gap_eV": 1.9, "gap_is_direct": false, "least_direct_gap_eV": 2.14, "density_g_per_cm3": 6.82, "volume_Å3_per_atom": 22.95, "magnetic_order_without_4f_moments": "none", "dimensions_of_bonding": 3, "is_polar": true, "nearest_neighbours_Å": {"Si–Se": 2.25, "Cu–Se": 2.34, "Dy–Se": 2.86}, "neighbours": {"Dy": "8 Se at 2.86 to 3.35 Å and 1 Cu at 3.22 Å", "Cu": "3 Se at 2.34 Å, 2 Cu at 3.01 Å and 3 Dy at 3.22 Å [CuSe₃ trigonal plane]", "Si": "4 Se (1 at 2.25 and 3 at 2.28 Å) [SiSe₄ tetrahedron, angles 105 to 114°]", "Se1": "1 Si at 2.25 Å and 3 Dy at 3.08 Å", "Se2": "1 Cu at 2.34 Å and 4 Dy (3 at 2.86 to 2.92 and 1 at 3.35 Å)", "Se3": "1 Si at 2.28 Å and 3 Dy (1 at 2.91, 1 at 3.00 and 1 at 3.18 Å)"}, "shortest_distances_of_other_pairs_Å": {"Dy–Si": 3.73}, "lowest_mixture_of_other_formulas": [{"formula": "Dy2Se3", "space_group": "Fddd", "share_of_atoms": 0.625, "formation_energy_eV_per_atom": -2.2, "structure_is_by_analogy": true}, {"formula": "Cu3SiSe4", "space_group": "I-42m", "share_of_atoms": 0.191, "formation_energy_eV_per_atom": -0.36, "structure_is_from": "OQMD"}, {"formula": "SiSe2", "space_group": "P2_1/c", "share_of_atoms": 0.17, "formation_energy_eV_per_atom": -0.526, "structure_is_by_analogy": true}, {"formula": "Cu4Si", "space_group": "P2_13", "share_of_atoms": 0.015, "formation_energy_eV_per_atom": -0.081, "structure_is_from": "our own calculations"}], "energy_above_that_mixture_meV_per_atom": -5}, "measured": ["Measured: density 6.689 g/cm³ (hexagonal, calculated from X-ray cell)."], "notes_on_the_results": {"notes": ["Through its 8 Se, Dy shares faces with 2 Dy, edges with 4 Dy, 1 Cu and 1 Si, and corners with 6 Dy, 2 Cu and 2 Si. Through its 3 Se, Cu shares edges with 3 Dy, and corners with 6 Dy. Through its 4 Se, Si shares edges with 3 Dy, and corners with 6 Dy.", "The formation energy is relative to hcp Dy (taken without spin, though weak 5d moments would lower that metal by about 20 meV per atom in r²SCAN with 4f frozen), fcc Cu, diamond Si and trigonal Se.", "The SiSe₂ in the mixture lies 9 meV per atom below a measured form, which is in space group Ibam (COD 2107125).", "The relaxed crystal is itself among the listed phases, one from the Materials Project, and the Materials Project or the COD lists a sample in its space group.", "No moments survive from a start with parallel spins.", "The band gap is indirect, from a point near k = (0, 0, 0.29) to K. The least direct gap lies at a point near k = (0.33, 0.25, 0). Here k is in the reciprocal axes of the conventional cell."]}, "run_times": {"relaxation_and_ground_state": ["The learned potential PET-OMat, first guess at the structure, which DFT may not use (24 atoms): 9 s on 4 vCPUs (AMD EPYC).", "Our DFT code, r²SCAN single point (24 atoms, 36 k-points, spin-polarised): 73 s on 4 vCPUs (Intel Xeon).", "Our DFT code, r²SCAN single point (24 atoms, 96 k-points): 19 s on 16 vCPUs (AMD EPYC).", "Our DFT code, r²SCAN relaxation (24 atoms, 36 k-points, 7 steps): 24 s on 16 vCPUs (AMD EPYC).", "Our DFT code, r²SCAN single point with band energies, 3 runs (24 atoms, 36 k-points): from 17 s (bands at 22 k-points) to 30 s (bands at 37 k-points) on 16 vCPUs (AMD EPYC), summing to 67 s.", "Together these used 35 vCPU-minutes."]}}